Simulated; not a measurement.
{"formula": "Sr3BiN", "space_group": "Pm-3m", "property": "Bader charges", "method": {"name": "r²SCAN+rVV10, with Bader's analysis of the density", "program": "our DFT code", "known_error": "In our tests on over 100 crystals, our DFT code's and VASP's mean charges of an element differed by 0.01 e in the median, and by about 0.3 e at most, in perchlorates, where our DFT code's match a calculation with all the electrons."}, "notes": ["A Bader charge is not an oxidation state: in a salt it's usually smaller, and in an alloy it also counts how the atoms share the space.", "Our own script averages the atoms' charges, and gives any maximum of the density on a bond between two like atoms of a non-metal or metalloid to those atoms.", "The values leave out spin–orbit coupling.", "The remaining notes are on the crystal's structure and ground state.", "The ground state's two gaps alone don't show whether spin–orbit coupling has inverted the bands.", "Without spin–orbit coupling, the gap in r²SCAN+rVV10 of a compound of Pb, Bi or Po can be far wider than the real one, as it is in PbTe and Bi₂Te₃.", "With spin–orbit coupling a gap in r²SCAN+rVV10 is usually too narrow, unless the bands are inverted, so it needn't be nearer the real one than the gap without."], "caution": "The crystal's structure or ground state is in some doubt; see the notes after the results.", "values": {"mean_charges_e": {"Sr": 1.36, "Bi": -2.04, "N": -2.04}, "mean_basin_volumes_Å3": {"Sr": 20.4, "Bi": 58.0, "N": 21.1}}, "structure": {"cell": {"a": 5.199}, "sites": [["Sr", "3c", 0, 0.5, 0.5], ["Bi", "1a", 0, 0, 0], ["N", "1b", 0.5, 0.5, 0.5]], "relaxed_in": "r²SCAN+rVV10", "starting_structure": "a calculated one from the Materials Project"}, "ground_state": {"method": "r²SCAN+rVV10", "program": "our DFT code", "energy_above_hull_meV_per_atom": 0, "magnetic_order": "none"}, "notes_on_the_results": {"notes": ["The remaining notes are on the crystal's structure and ground state.", "Learned potentials relaxed some other structures of this formula and put them higher, and DFT didn't calculate them, so one may still be lower."]}, "run_times": {"this_property": ["Our DFT code, r²SCAN+rVV10 single point with Bader charges (5 atoms, 256 k-points): 5 s on 4 vCPUs (AMD EPYC)."]}}